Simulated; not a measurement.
{"formula": "TiRuRhSn", "space_group": "F-43m", "property": "magnetic ordering temperature, exchange couplings and magnons", "method": {"name": "r²SCAN linear response, with a classical Monte Carlo", "program": "The DFT code and UppASD 6.0.2"}, "notes": ["The spins are turned slightly, with all the electrons free to relax, and the energy is mapped on E = −Σ J e·e over pairs of unit vectors, so a positive J favours parallel spins.", "The Curie–Weiss temperature is much rougher than an ordering temperature, and can have the wrong sign where couplings compete.", "A coupling's neighbours are the number of such pairs that an atom of its first site has, on average.", "The values leave out spin–orbit coupling.", "The remaining notes are on the crystal's structure and ground state.", "The magnetic orders were compared without spin–orbit coupling, which is strong on Ru and Rh, and can change which is lowest.", "r²SCAN can give a metal moments that are too large, or that the real one lacks, and can choose the wrong order."], "caution": "Some of these results are doubtful; see the notes after them.", "values": {"curie_temperature_K": 237, "mean_field_temperature_K": 306, "curie_weiss_temperature_K": 299, "model_keeps_the_order": true, "magnon_bandwidth_meV": 603, "spin_wave_stiffness_meV_Å2": 1090, "exchange_stiffness_pJ_per_m": 7.0, "mean_spins_with_what_they_induce_μB": {"Ru": 0.41, "Rh": 0.59}, "chief_couplings": [{"pair": "Ru–Rh", "distance_Å": 3.14, "neighbours": 6, "J_meV": 12.3}, {"pair": "Ru–Rh", "distance_Å": 7.03, "neighbours": 24, "J_meV": -0.6}, {"pair": "Ru–Rh", "distance_Å": 9.43, "neighbours": 6, "J_meV": 1.3}, {"pair": "Ru–Rh", "distance_Å": 9.43, "neighbours": 24, "J_meV": 0.0}, {"pair": "Ru–Ru", "distance_Å": 4.45, "neighbours": 12, "J_meV": -1.9}, {"pair": "Ru–Ru", "distance_Å": 6.29, "neighbours": 6, "J_meV": 3.4}, {"pair": "Rh–Rh", "distance_Å": 4.45, "neighbours": 12, "J_meV": -2.0}, {"pair": "Rh–Rh", "distance_Å": 6.29, "neighbours": 6, "J_meV": 6.9}]}, "structure": {"cell": {"a": 6.289}, "sites": [["Ti", "4a", 0, 0, 0], ["Ru", "4c", 0.25, 0.25, 0.25], ["Rh", "4d", 0.75, 0.75, 0.75], ["Sn", "4b", 0.5, 0.5, 0.5]], "relaxed_in": "r²SCAN", "starting_structure": "a calculated one from the Alexandria database"}, "ground_state": {"method": "r²SCAN", "program": "dft", "energy_above_hull_meV_per_atom": 76, "magnetic_order": "ferromagnetic", "kind_of_order_is_decided_in_this_method": false}, "notes_on_the_results": {"notes": ["In this calculation it is a metal.", "All of one atom's couplings add up to: Ru +66.3, Rh +89.8 meV. The model fades them out between 12 and 24 Å, and each sum is of the faded ones, though the chief couplings are given whole.", "In the model this order is stable against every small turn, so no spiral, canting or other order lies lower.", "Moments this small change their size as they turn, which the model leaves out, so the temperatures may be wrong by a factor of two or more. Couplings that oppose this order cancel 37% of those that favour it. The Monte Carlo's figure is sensitive to errors in that share.", "The magnons are from linear spin-wave theory without anisotropy. The higher magnons would be broadened by the electrons' spin flips. The model holds these small moments at a fixed size, so its magnons may be far off.", "The response is on a k-mesh of 1,331 points, with a smearing of 0.1 eV.", "A metal's distant couplings converge slowly. In our test on 142 metals of up to 16 atoms, by the force theorem, a k-mesh 1.5 times as fine, with the couplings faded out by 36 Å, changed the mean-field temperature by a median 1%. It changed those stiffnesses and magnon speeds that we would give as values by a median 3%, and one in ten by over 14%, and it reversed the order's stability against small turns in 9 of the metals.", "The remaining notes are on the crystal's structure and ground state.", "The search of magnetic orders also led to another form, with space group I-4m2 and 15.45 Å³ per atom, which is 30 meV per atom lower, and which the energy above the hull doesn't count."]}, "run_times": {"this_property": ["r²SCAN single point (4 atoms, 6×6×6 k-mesh, spin-polarised, light settings): 6 s on 4 vCPUs (AMD EPYC).", "r²SCAN single point with exchange couplings (4 atoms, 11×11×11 k-mesh, spin-polarised): 8.3 min on 4 vCPUs (Intel Xeon).", "UppASD, classical Heisenberg Monte Carlo temperature scan with the model's ground state and spin waves (2 spins and 1,862 couplings per cell, supercells of some thousands of spins): 4.7 min on 4 vCPUs (Intel Xeon).", "Together these used 52 vCPU-minutes."]}}